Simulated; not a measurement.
{"material": "amorphous SiO₂", "defect": "Be in place of Si", "method": "These results are calculated by density functional theory, in the hybrid HSE06 unless a key names another functional. The film is modelled by 6 periodic cells, with no surface, which were chosen from 12 for a low energy, a wide gap and few dangling bonds. First the learned potential PET-MAD-S 1.6 quenched them from the melt at about 80 K/ps, with springs to keep hot anions from pairing. r²SCAN then aged each by keeping whichever of over 100 local disturbances lowered it, and r²SCAN+rVV10 relaxed it to zero stress. Plain r²SCAN then relaxed its atoms once more. Each site is a random Si atom of a cell. The film only relaxes about the defect, and isn't melted or annealed with it, so an impurity that was there during growth may be bonded otherwise. Our plane-wave PAW DFT code relaxed each charge at fixed volume and spin, first in r²SCAN (500 eV) from distorted starts and from the neighbouring charges' structures, and then in HSE06 (450 eV) from the best of those, at the k-point (¼, ¼, ¼), with Γ too for the band edges. Spin–orbit coupling and zero-point motion are left out. Charged cells have Kumagai and Oba's correction, and vertical levels that of Gake et al., both in our own code, with the film's dielectric constants from perturbation theory in r²SCAN, at Γ in one to three of its cells.", "known_error": "In our tests, mostly on vacancies, H and main-group guests in oxides and nitrides, a site's thermodynamic level in HSE06 moved by 0.05 eV in VASP at the same structures (root mean square), by 0.2 in a cell four times as large, and by 0.2 with 60% more starts, which moved a mean of six sites by 0.1. Most hardly moved, and a few by 1 eV or more. Those starts moved HSE06's vertical levels by 0.4 eV, and formation energies in both HSE06 and r²SCAN by 0.2, apart from two sites in Si₃N₄. Where we compared them, HSE06's gaps of such cells lay from about 1.5 eV under measured ones (SiO₂ and AlN) to about 1 over (Nb₂O₅), so whether a level near an edge is in a real film's gap isn't settled.", "check_against_measurements": "In HSE06, eleven vertical levels in amorphous oxides were 0.9 eV from measured absorption, photoemission and detrapping energies (root mean square), which misses our bar of 0.6, though an absorption also has the attraction that these leave out. The error in a change was 1.2 eV, against 2.1 for predicting none. HSE06's thermodynamic levels in two silicate glasses failed against redox potentials in melts: under 80% of pairs were in order, and changes were worse than predicting none. A melt compensates each charge and these cells don't, and the errors follow the defect's charge, by about 1 eV for each unit.", "warnings": ["Some of these results are doubtful; see the notes after them."], "definitions": "A level is the Fermi level at which two relaxed charges are equal in energy, whatever barrier lies between them. A vertical level keeps the atoms of its first charge, and has no attraction between electron and hole. Each method's edges are its own highest filled and lowest empty levels of the same cell with nothing added. They can be tail states, and they and the film's own traps can lie on the miscoordinated atoms that a fast quench leaves. U is the level at which a charge gains an electron less that at which it loses one. It is given only at sites where every carrier is on or beside the defect, and the spin on the Be changes in both steps with no bond between anions made or broken, so its mean needn't be the difference of the mean levels. A carrier counts as spread if under about half of it lies in a sphere of 15 atoms' volume. So small a cell can't hold a shallow, hydrogen-like state. A state with no unpaired electron is spin-restricted. Each method has its own state of each charge, which is the lowest that it found, except that one with a spread carrier has to be 0.7 eV lower to count, and one with a carrier trapped elsewhere 0.5 eV. Charges that weren't tried can be lower, as the film itself can trap further carriers. A bond is any contact within 0.45 Å of the covalent radii's sum that no third atom bridges at over 80°. Formation energies have the Fermi level at the method's own valence edge, and exchange atoms with hcp Be and Si. They leave out what the glass itself gained, where undoing the defect shows a gain. If the Be held all the change, its formal valence would be the charge plus 4. An atom's spin or share is that in its Voronoi cell.", "charges_tried": ["0", "−1", "−2"], "site": "4 of 6", "place_angstrom": [7.73, 7.46, 10.43], "bonds_of_the_Si_that_was_there_in_r2scan": "O at 1.62, O at 1.62, O at 1.63, O at 1.64 Å", "the_host_cells_atoms_by_number_of_bonds_in_r2scan": {"O": {"2": 72}, "Si": {"4": 36}}, "structure_before_relaxing_made_from_the_r2scan_host": {"lattice_angstrom": [[11.41, 0.223, 0.147], [0.223, 12.046, -0.093], [0.147, -0.094, 12.041]], "positions_angstrom": {"O1": [6.45, 6.72, 9.76], "O2": [2.23, 5.91, 9.3], "O3": [4.02, 2.93, 5.45], "O4": [10.4, 8.56, 7.47], "O5": [5.74, 7.65, 3.22], "O6": [7.11, 5.96, 4.76], "O7": [0.32, 7.21, 5.34], "O8": [8.82, 6.35, 10.98], "O9": [1.37, 2.46, 5.57], "O10": [2.19, 7.84, 0.59], "O11": [10.82, 7.59, 9.81], "O12": [8.54, 3.82, 3.38], "O13": [9.56, 9.75, 0.67], "O14": [0.62, 6.13, 2.06], "O15": [2.11, 3.49, 10.1], "O16": [2.99, 0.72, 0.73], "O17": [9.32, 1.79, 11.4], "O18": [7.53, 3.39, 10.34], "O19": [2.1, 5.39, -0.1], "O20": [8.38, 8.29, 9.2], "O21": [4.98, 0.57, 4.84], "O22": [0.73, 9.84, 1.33], "O23": [10.17, 10.09, 9.67], "O24": [11.16, 5.97, 7.54], "O25": [3.62, 11.52, 2.97], "O26": [10.0, 3.88, 6.52], "O27": [7.49, 8.54, 4.92], "O28": [10.43, 8.42, 2.69], "O29": [8.2, 3.86, 0.78], "O30": [3.13, 5.92, 2.19], "O31": [2.86, -0.24, 10.22], "O32": [2.95, 11.1, 7.57], "O33": [11.42, 5.29, 10.76], "O34": [10.65, 7.32, 0.34], "O35": [8.27, 2.16, 5.46], "O36": [7.47, 8.48, 11.68], "O37": [3.11, 10.21, 0.08], "O38": [9.35, 5.94, 2.15], "O39": [6.85, 1.59, 12.06], "O40": [8.44, 2.44, 8.03], "O41": [0.8, 11.22, 8.96], "O42": [5.89, 10.27, 3.75], "O43": [2.76, 7.3, 4.4], "O44": [5.35, 11.64, 11.32], "O45": [9.19, 6.81, 5.99], "O46": [11.1, 11.71, 11.49], "O47": [2.26, 4.69, 4.49], "O48": [6.73, 4.58, 8.16], "O49": [2.59, 4.38, 7.09], "O50": [1.54, 11.88, 5.49], "O51": [7.61, 9.15, 2.22], "O52": [5.39, 0.44, 1.81], "O53": [3.8, 2.08, 2.99], "O54": [6.28, 2.6, 3.87], "O55": [11.81, 1.99, 10.95], "O56": [10.29, 11.2, 2.79], "O57": [11.46, 3.49, 8.66], "O58": [3.84, 10.42, 5.31], "O59": [6.74, 5.4, 2.25], "O60": [1.11, 9.35, 10.81], "O61": [11.14, 1.33, 4.03], "O62": [2.44, 7.03, 6.97], "O63": [10.72, 1.42, 1.46], "O64": [1.68, 9.3, 5.96], "O65": [4.7, 5.42, 4.09], "O66": [1.8, 1.4, 8.53], "O67": [9.22, 4.8, 8.84], "O68": [4.54, 5.96, 8.07], "O69": [8.6, 1.27, 3.06], "O70": [7.46, 11.13, 0.4], "O71": [6.77, 7.05, 7.12], "O72": [10.57, 1.37, 6.57], "Si73": [7.89, 2.45, 3.93], "Si74": [8.23, 4.77, 2.11], "Si75": [3.82, 0.72, 2.11], "Si76": [6.12, 0.23, 0.39], "Si77": [1.97, 6.35, 1.17], "Si78": [8.0, 2.65, 11.69], "Si79": [2.95, 5.78, 7.85], "Si80": [3.76, 11.54, 11.54], "Si81": [0.41, 1.15, 5.37], "Si82": [2.25, 11.88, 8.77], "Si83": [7.95, 3.77, 8.85], "Si84": [1.83, 7.72, 5.65], "Si85": [2.46, 10.69, 6.08], "Si86": [10.61, 7.2, 6.61], "Si87": [1.05, 2.46, 9.49], "Si88": [10.56, 6.99, 1.92], "Si89": [4.66, 11.19, 4.19], "Si90": [10.52, 4.55, 7.9], "Si91": [2.54, 3.59, 5.66], "Si92": [7.95, 9.63, 0.71], "Si93": [9.93, 8.66, 9.0], "Si94": [10.43, 6.55, 10.97], "Si95": [10.15, 0.79, 2.86], "Si96": [11.5, 10.68, 10.33], "Si97": [10.6, 9.87, 1.92], "Si98": [6.05, 6.09, 3.54], "Si99": [10.74, 1.23, 11.89], "Si100": [1.75, 9.32, 0.18], "Si101": [3.17, 5.84, 3.8], "Si102": [6.7, 8.92, 3.54], "Si103": [1.66, 4.98, 10.49], "Si104": [4.8, 2.09, 4.31], "Si105": [9.32, 2.41, 6.65], "Si106": [7.63, 7.13, 5.74], "Si107": [6.13, 6.09, 8.27], "Be108": [7.73, 7.46, 10.43]}}, "gap_in_hse06_ev": 7.47, "gap_in_r2scan_ev": 6.37, "levels": [{"charges": "0/−1", "above_valence_edge_in_hse06_ev": 2.49, "below_conduction_edge_in_hse06_ev": 4.98, "above_valence_edge_in_r2scan_ev": 1.5, "notes_on_hse06": ["Here the spin changes on the atoms beside the Be, and hardly on the Be itself."]}, {"charges": "−1/−2", "above_valence_edge_in_hse06_ev": 3.8, "below_conduction_edge_in_hse06_ev": 3.67, "above_valence_edge_in_r2scan_ev": 3.14, "notes_on_hse06": ["Here the spin changes on the atoms beside the Be, and hardly on the Be itself."]}], "vertical_levels": [{"from_charge": "0", "to_charge": "−1", "above_valence_edge_in_hse06_ev": 7.34, "below_conduction_edge_in_hse06_ev": 0.13}, {"from_charge": "−1", "to_charge": "0", "above_valence_edge_in_hse06_ev": 1.15, "below_conduction_edge_in_hse06_ev": 6.33}, {"from_charge": "−1", "to_charge": "−2", "above_valence_edge_in_hse06_ev": 5.5, "below_conduction_edge_in_hse06_ev": 1.97}, {"from_charge": "−2", "to_charge": "−1", "above_valence_edge_in_hse06_ev": 2.72, "below_conduction_edge_in_hse06_ev": 4.76}], "states_in_hse06": [{"charge": "0", "unpaired_electrons": 0, "carriers": "on or beside the defect", "lowest_of_the_charges_tried_at_fermi_levels": "below 2.49 eV", "formation_energy_in_r2scan_ev": 6.12, "bonds_of_the_added_Be": "O at 1.47, O at 1.50, O at 1.80 Å", "new_bonds_between_anions": ["O20–O36 at 1.45 Å"], "other_minima": [{"uncorrected_energy_over_this_in_hse06_ev": -0.02, "unpaired_electrons": 2, "carriers": "some trapped elsewhere in the film"}, {"uncorrected_energy_over_this_in_hse06_ev": 0.11, "unpaired_electrons": 2}], "unpaired_electrons_tried_in_either_method": [0, 2], "starts": {"HSE06": 5, "r²SCAN": 21}, "largest_force_ev_per_angstrom": 0.033, "relaxed_positions_of_atoms_that_moved_over_0.15_angstrom": {"O1": [6.56, 6.41, 9.52], "O2": [2.48, 5.83, 9.44], "O4": [9.6, 8.45, 7.78], "O5": [5.76, 7.67, 3.0], "O6": [7.13, 5.97, 4.55], "O7": [0.14, 7.71, 5.76], "O8": [8.89, 6.05, 11.0], "O11": [10.68, 7.63, 9.91], "O13": [9.7, 10.07, 0.78], "O14": [0.48, 6.1, 2.01], "O17": [9.11, 1.61, 11.51], "O18": [7.49, 3.3, 10.2], "O19": [2.22, 5.31, 0.05], "O20": [8.11, 8.49, 10.09], "O22": [0.8, 9.83, 1.46], "O23": [10.08, 10.18, 9.8], "O24": [10.99, 6.11, 7.6], "O27": [7.49, 8.53, 4.73], "O29": [8.08, 3.86, 0.67], "O30": [2.99, 6.08, 2.37], "O31": [2.72, -0.17, 10.29], "O32": [3.06, 11.46, 7.57], "O33": [11.58, 5.43, 10.87], "O34": [10.51, 7.44, 0.38], "O36": [7.94, 8.55, 11.53], "O38": [9.19, 5.98, 2.1], "O39": [6.62, 1.67, 11.96], "O41": [0.89, 10.93, 8.86], "O43": [2.53, 7.36, 4.62], "O45": [9.2, 6.85, 5.8], "O46": [11.3, 11.87, 11.34], "O48": [6.66, 4.37, 7.88], "O51": [7.56, 9.24, 2.0], "O55": [11.51, 2.33, 11.11], "O56": [10.4, 11.2, 3.01], "O57": [11.41, 3.7, 8.77], "O59": [6.58, 5.31, 2.17], "O60": [1.0, 9.32, 10.91], "O62": [2.27, 6.94, 7.16], "O64": [1.9, 9.38, 6.35], "O65": [4.64, 5.63, 4.17], "O66": [1.42, 1.38, 8.7], "O67": [9.05, 4.81, 8.68], "O68": [4.57, 5.93, 7.82], "O70": [7.49, 11.26, 0.18], "O71": [6.81, 6.95, 6.94], "Si74": [8.11, 4.76, 2.01], "Si78": [7.87, 2.63, 11.61], "Si83": [7.88, 3.69, 8.7], "Si84": [1.74, 7.84, 5.96], "Si85": [2.58, 10.81, 6.17], "Si86": [10.34, 7.35, 6.79], "Si87": [0.87, 2.58, 9.62], "Si92": [8.12, 9.86, 0.62], "Si93": [9.66, 8.71, 9.36], "Si97": [10.67, 9.91, 2.07], "Si101": [3.07, 5.96, 3.97], "Si102": [6.7, 8.94, 3.36], "Si103": [1.79, 4.97, 10.61], "Si106": [7.63, 7.11, 5.56], "Si107": [6.16, 5.94, 8.06], "Be108": [7.74, 6.75, 10.33]}}, {"charge": "−1", "unpaired_electrons": 1, "carriers": "on or beside the defect", "lowest_of_the_charges_tried_at_fermi_levels": "above 2.49 eV and below 3.80 eV", "formation_energy_in_r2scan_ev": 7.62, "correction_included_in_hse06_ev": 0.5, "bonds_of_the_added_Be": "O at 1.56, O at 1.60, O at 1.68, O at 1.71 Å", "atoms_with_most_spin": [{"atom": "O20", "spin": 0.55, "from_the_added_atom_angstrom": 1.7, "bonds": "Si at 1.63, Be at 1.68 Å"}, {"atom": "O36", "spin": 0.41, "from_the_added_atom_angstrom": 1.7, "bonds": "Si at 1.61, Be at 1.71 Å"}], "other_minima": [{"uncorrected_energy_over_this_in_hse06_ev": -0.36, "unpaired_electrons": 1, "carriers": "some trapped elsewhere in the film"}, {"uncorrected_energy_over_this_in_hse06_ev": 0.11, "unpaired_electrons": 1}], "unpaired_electrons_tried_in_either_method": [1], "starts": {"HSE06": 5, "r²SCAN": 12}, "largest_force_ev_per_angstrom": 0.025, "relaxed_positions_of_atoms_that_moved_over_0.15_angstrom": {"O4": [10.04, 8.51, 7.55], "O7": [0.24, 7.36, 5.48], "O20": [8.17, 8.45, 9.49], "Si93": [9.74, 8.68, 9.14], "Be108": [7.65, 7.22, 10.51]}}, {"charge": "−2", "unpaired_electrons": 0, "lowest_of_the_charges_tried_at_fermi_levels": "above 3.80 eV", "formation_energy_in_r2scan_ev": 10.76, "correction_included_in_hse06_ev": 1.86, "bonds_of_the_added_Be": "O at 1.63, O at 1.64, O at 1.68, O at 1.69 Å", "other_minima": [{"uncorrected_energy_over_this_in_hse06_ev": 0.15, "unpaired_electrons": 0}], "unpaired_electrons_tried_in_either_method": [0], "starts": {"HSE06": 3, "r²SCAN": 9}, "largest_force_ev_per_angstrom": 0.041, "relaxed_positions_of_atoms_that_moved_over_0.15_angstrom": {"O51": [7.7, 9.26, 2.29], "Si93": [9.78, 8.63, 9.07]}}], "notes_on_the_results": {"warnings": ["HSE06 often shares a hole between two O in silica, as at five of our six sites of Al there, where spin resonance finds it on one."]}}